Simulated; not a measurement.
{"formula": "NaFe2F6", "space_group": "P4_2nm", "property": "refractive index and optical absorption", "method": {"name": "r²SCAN+U by independent particles, moved to HSE06's gap, without excitons, local fields, phonons or spin–orbit coupling", "program": "dft", "known_error": "We have no test on magnets, and in our tests on 54 other crystals with direct gaps over 1.2 eV, it missed the refractive index measured below the gap by 3% on average."}, "notes": ["In a magnet one shift for all transitions is crude, and those within an ion's own shell, which colour many such crystals, are missing.", "The onsets share the error of HSE06's gap. In our tests on 44 magnetic insulators of 3d metals, HSE06 missed the measured gap, mostly an edge of absorption, by 0.7 eV on average, and was usually too wide.", "The remaining notes are on the crystal's structure and ground state.", "In our tests on five chlorides and bromides, the gap in r²SCAN with a U was up to 1.5 eV too narrow. We have tested no fluoride, whose gap may be several eV too narrow.", "r²SCAN+U can choose the wrong magnetic order, or give one to a crystal that really has none.", "With a U, an order of the d orbitals can distort a crystal far more than it really does."], "values": {"refractive_index_at_long_wavelengths": 1.53, "electronic_permittivity": 2.35, "refractive_index_at_589_nm": 1.56, "refractive_index_at_589_nm_by_polarisation": {"across c": 1.55, "along c": 1.57}, "birefringence_at_long_wavelengths": 0.014, "birefringence_at_589_nm": 0.014, "abbe_number": null, "onset_of_direct_absorption_at_1_per_μm_eV": 3.87, "onset_above_band_gap_eV": 2.26, "onset_of_direct_absorption_at_10_per_μm_eV": 4.01, "direct_absorption_at_589_nm_per_μm": 0, "efficiency_of_an_ideal_solar_cell_0.5_μm_thick_by_direct_absorption_percent": 0.1}, "structure": {"cell": {"a": 4.818, "c": 9.644}, "sites": [["Na", "2a", 0, 0, 0], ["Fe", "2a", 0, 0, 0.3317], ["Fe", "2a", 0, 0, 0.6662], ["F", "4c", 0.1809, 0.1809, 0.5092], ["F", "4c", 0.2034, 0.2034, 0.8116], ["F", "4c", 0.2168, 0.2168, 0.1755]], "relaxed_in": "r²SCAN+U (U = 2.5 eV on Fe)", "starting_structure": "a guess, made by putting other elements into another crystal's structure, and relaxing or resizing it with learned potentials"}, "ground_state": {"method": "r²SCAN+U", "program": "dft", "energy_above_hull_meV_per_atom": 2, "magnetic_order": "ferrimagnetic"}, "notes_on_the_results": {"notes": ["Every transition is moved up by 0.88 eV, which makes the least direct gap 3.81 eV, as in HSE06. The band gap in HSE06 is 1.61 eV, and without a phonon or the flip of a spin nothing is absorbed between the two.", "The transition across r²SCAN+U's least direct gap, at Γ, is forbidden or nearly so: its Kane energy 2|p|²/m is under 0.01 eV. No transition at that point up to 3.0 eV higher has a mean Kane energy of 1 eV.", "Up to 11 eV, the mean ε₂, smoothed by 0.1 eV, has 5 peaks, of which the lowest in energy and the most prominent are 0.67 at 4.2 eV, 1.6 at 5.3 eV, 1.0 at 6.1 eV and 1.3 at 9.0 eV.", "The mean index rises by 0.0204 from 656 to 486 nm, for an Abbe number of 27.4, which doesn't count, since with the flip of a spin the crystal could absorb some of that light across its band gap.", "Sunlight (AM1.5G) offers 25.1 mA/cm² above the band gap of 1.61 eV, of which a film 500 nm thick on a mirror, with no reflection at its front, absorbs 0.0 by direct transitions. With only the radiative loss of a perfect absorber with that gap, a film's efficiency would be 0.1%.", "The remaining notes are on the crystal's structure and ground state.", "The crystal's relaxation began in space group P4_2/mnm with 18 atoms in the primitive cell, and didn't keep that symmetry.", "Against the structure on which the magnetic orders were first compared, the lowest one's relaxation shifts atoms by up to 0.10 Å."]}, "run_times": {"this_property": ["HSE06 single point with band energies (18 atoms, 75 k-points, bands at 7 k-points, spin-polarised): 49 s on 16 vCPUs (AMD EPYC).", "r²SCAN+U single point with independent-particle optics (18 atoms, 192 k-points, 48-point k-mesh for the optics, 155 bands, k·p interpolation between the k-points, spin-polarised): 17 s on 16 vCPUs (AMD EPYC).", "r²SCAN+U single point with independent-particle optics (18 atoms, 192 k-points, 1 k-point for the optics, 48 empty bands, spin-polarised): 21 s on 16 vCPUs (AMD EPYC).", "Together these used 23 vCPU-minutes."]}}